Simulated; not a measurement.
{"formula": "AuSiF6", "space_group": "P-1", "property": "band gap and magnetic moments under pressure", "method": {"name": "r²SCAN, from cells of slightly less and more volume with the shape and atoms relaxed, at 0 K", "program": "dft", "known_error": "In our tests of r²SCAN on nine mostly stiff crystals without moments, the gap's dE/d ln V was on average 1.0 eV from the measured one and its dE/dP 7 meV per GPa, though a soft crystal's error per GPa can be many times that, and those tests say nothing of a magnet's slopes."}, "notes": ["The slopes leave out spin–orbit coupling, which can change them.", "The remaining notes are on the crystal's structure and ground state.", "With spin–orbit coupling a gap in r²SCAN is usually too narrow, so it needn't be nearer the real one than the gap without.", "r²SCAN can choose the wrong magnetic order, or give one to a crystal that really has none."], "caution": "Some of these results are doubtful; see the notes after them.", "values": {"gap_slope_with_pressure_meV_per_GPa": null, "gap_slope_with_log_volume_eV": -0.07, "least_direct_gap_slope_with_log_volume_eV": -0.12, "log_moment_slope_with_log_volume": 0.0, "hydrostatic_bulk_modulus_GPa": null}, "structure": {"cell": {"a": 4.813, "b": 5.432, "c": 5.123, "alpha": 66.88, "beta": 89.76, "gamma": 58.04}, "sites": [["Au", "1a", 0, 0, 0], ["Si", "1f", 0.5, 0, 0.5], ["F", "2i", 0.1296, 0.1753, 0.2501], ["F", "2i", 0.2623, 0.1602, 0.7162], ["F", "2i", 0.4837, 0.3345, 0.3256]], "relaxed_in": "r²SCAN", "starting_structure": "a guess, made by putting other elements into a known structure and scaling its cell"}, "ground_state": {"method": "r²SCAN", "program": "dft", "energy_above_hull_meV_per_atom": 54, "band_gap_eV": 1.62, "band_gap_with_spin_orbit_eV": 1.49, "magnetic_order": "antiferromagnetic"}, "notes_on_the_results": {"notes": ["With 2% less and more volume (steps of 0.02 in ln V), and the shape and atoms relaxed, in the same magnetic order, the pressure changes by +0.57 and −0.48 GPa, which is a bulk modulus of 26.4 GPa. Each 1% of volume changes a by 0.18%, b by 0.83% and c by 0.20%, and the angles too. Since layers, chains and molecules are too easily squeezed without dispersion forces, that modulus can't be trusted, and nor can a slope per GPa, so neither counts as a result.", "The r²SCAN gap changes by +2 meV when squeezed and by −1 meV when stretched, so dE/d ln V is −0.07 eV and dE/dP is 2.8 meV per GPa.", "The least direct gap changes by +2 meV when squeezed and by −2 meV when stretched, so its dE/d ln V is −0.12 eV and its dE/dP is 4.4 meV per GPa.", "The integral of the spin density's size, which is 0.14 μB per atom, changes by 0.00% when squeezed and by −0.01% when stretched, so d ln m/d ln V is 0.00.", "A slope of under 1 eV in the volume is within the method's error, so even its sign is unsure.", "The remaining notes are on the crystal's structure and ground state.", "The crystal's relaxation moved far from the starting structure.", "Without a U, the gap in r²SCAN of a compound with moments on an open d shell can be several times too narrow."]}, "run_times": {"this_property": ["r²SCAN relaxation in a fixed cell, 11 runs (16 atoms, 196 k-points, spin-polarised): from 18 s (1 step) to 46 s (5 steps) on 16 vCPUs (AMD EPYC), summing to 5.2 min.", "r²SCAN single point with band energies, 3 runs (16 atoms, 196 k-points, bands at 97 k-points, spin-polarised): 18 to 21 s each on 16 vCPUs (AMD EPYC), summing to 59 s.", "Together these used 99 vCPU-minutes."]}}